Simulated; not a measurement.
{"formula": "BaPdF4", "space_group": "I4/mcm", "property": "lattice thermal conductivity", "of": {"temperature_K": 600}, "method": {"name": "the phonons' Boltzmann equation with three-phonon, four-phonon and isotope scattering, and wave-like tunnelling between branches, on forces from r²SCAN", "program": "The DFT code, phono3py 4.13 and FourPhonon 1.3, with our own scripts for the force constants", "known_error": "In our tests near 300 K, some in PBEsol, crystals that were too anharmonic for this method or had imaginary modes came out at 0.3 to 4 times the measured value."}, "notes": ["The crystal is taken as perfectly ordered, and any mixing of its elements on one kind of site, as in a solid solution, would usually lower the conductivity, and greatly if their masses differ widely.", "Wavevectors q are in the reciprocal axes of the conventional cell.", "The remaining notes are on the crystal's structure and ground state.", "In our tests on compounds of Rh, Ir, Pd, Pt or Au with oxygen or a halogen, the gap in r²SCAN was typically 30 to 50% narrower than HSE06's, which may itself be too wide."], "caution": "Some of these results are doubtful; see the notes after them.", "values": {"conductivity_W_per_m_K": null}, "structure": {"cell": {"a": 6.181, "c": 10.881}, "sites": [["Ba", "4a", 0, 0, 0.25], ["Pd", "4d", 0, 0.5, 0], ["F", "16l", 0.1611, 0.6611, 0.128]], "relaxed_in": "r²SCAN", "starting_structure": "a calculated one from the Materials Project"}, "ground_state": {"method": "r²SCAN", "program": "dft", "energy_above_hull_meV_per_atom": 0, "magnetic_order": "none"}, "notes_on_the_results": {"notes": ["The conductivity isn't settled, since in displacements as large as thermal motion's at 600 K the cubic forces are 31.2% of the harmonic ones, and we trust force constants of the lattice at rest only up to 30%. The fitted force constants give no imaginary phonon.", "Its phonons' widths are on average 11.8% of their frequencies, where we trust this perturbation theory only up to 8%. Without four-phonon scattering, whose calculated rates are unsure once they are so high, the mean width would be 6.1%. The solution itself came to 1.34 W/(m K), as a mean over directions. That and the figures below may be far off, and count as no values. In our tests, crystals that were too anharmonic mostly came out at 0.4 to 0.9 times their measured conductivities, but CuI at 4 times. The force constants were fitted to the forces in 76 randomly displaced supercells, with Born charges found by perturbation theory with r²SCAN.", "By direction, the solution came to 1.18 W/(m K) in the plane of a and b, and 1.66 along c.", "The heat capacity is 2.31 MJ/(m³ K). In displacements as large as classical thermal motion's, the cubic forces are 31% of the harmonic ones. The strongest bonds set that figure, which says little of a loosely held atom. Over all the modes, most of which carry little heat, the phonons' widths are on average 11.8% of their frequencies, and would be 6.1% without four-phonon scattering. Four-phonon collisions make 31% of the scattering of those that carry the heat.", "Half of the heat is carried by phonons below 35 cm⁻¹, and nine tenths below 116, in a spectrum that reaches 555 and whose widest gap runs from 296 to 418. Half is carried by free paths of over 12 nm, in modes that hold 0.91% of the heat capacity. Half is carried by phonons that are faster than 1.8 km/s, and half by those that live longer than 5.8 ps. These medians follow whichever modes still carry the heat, so more scattering can raise them.", "By frequency, in steps of 25 cm⁻¹ from zero, the shares of the heat are 28, 40, 14, 5, 5, 3, 0, 0 and 2%, with 4% above 225. By branch, counted from the lowest at each wavevector, the first 6 carry 27, 27, 22, 6, 1 and 0%, and the other 30 together 17%.", "These are the 8 modes with the largest shares of the heat on this mesh of 810 wavevectors, each with its number of equivalent wavevectors, its frequency, speed and lifetime, and their joint share: branch 3 at q = (1/9, 0, 1/5), ×8, 34 cm⁻¹, 3.8 km/s, 8.6 ps, 4.0%; branch 3 at q = (0, 0, 1/5), ×2, 25 cm⁻¹, 4.1 km/s, 24 ps, 3.8%; branch 3 at q = (1/9, 0, 0), ×4, 22 cm⁻¹, 3.7 km/s, 15 ps, 3.7%; branch 1 at q = (1/9, 0, 1/5), ×8, 14 cm⁻¹, 1.7 km/s, 40 ps, 3.4%; branch 3 at q = (1/9, 1/9, 1/5), ×8, 42 cm⁻¹, 3.8 km/s, 6.1 ps, 2.4%; branch 2 at q = (1/9, 0, 1/5), ×8, 17 cm⁻¹, 2.1 km/s, 18 ps, 2.4%; branch 1 at q = (1/9, 0, 0), ×4, 10 cm⁻¹, 1.7 km/s, 45 ps, 2.3%; branch 2 at q = (1/9, 0, 0), ×4, 13 cm⁻¹, 2.1 km/s, 27 ps, 2.2%. The modes nearest Γ also stand for the longer waves that the mesh misses, so their shares, and those of the lowest frequencies, depend on the mesh. The four-phonon rates are sampled at random, so the lifetime and share of a mode that is scattered mostly that way can be far off.", "It would be 41% higher without four-phonon scattering, the same with one isotope of each element, and the same by relaxation times. Tunnelling between modes gives 25% of it, or 0.33 W/(m K), which is left out of the shares of the heat above. Our own correction for the longest sound waves, which phono3py's mesh samples poorly, gives 9% of the conductivity. In grains of 100 nm, whose walls scatter every phonon, it is 1.16 W/(m K), or 87% as much. Of the heat in those grains, tunnelling aside, half is carried below 41 cm⁻¹ and nine tenths below 129, and the lowest three branches carry 71%. With the bulk crystal's tunnelling, the conductivity within such a grain is 1.03 W/(m K) along a, 1.03 along b and 1.42 along c. Tunnelling isn't calculated again for the mean values without four-phonon scattering, with one isotope of each element and in grains, but is held at 0.33 W/(m K).", "By the fitted force constants, the lowest optical mode at Γ is 59 cm⁻¹, moving the atoms mostly along c, with 88% of its kinetic energy on Ba and 12% on F; and the lowest mode of the waves that double the cell, at q = (1/2, 1/2, 0), is 35 cm⁻¹, moving the atoms mostly perpendicular to c, with 79% of its kinetic energy on Ba and 21% on F. Under 40 cm⁻¹ the fit can be off by tens of cm⁻¹, and can hide a weak instability.", "At 600 K its phonons are strongly damped. Heat then also shifts their frequencies, which is left out, and can change the value by a third or more.", "A separate calculation of its harmonic spectrum, by frozen waves, found no imaginary mode at its own wavevectors."]}, "run_times": {"this_property": ["Drawing of randomly displaced supercells: 1 s on 4 vCPUs (Intel Xeon).", "r²SCAN single point, 68 runs: from 8 s (48 atoms, 9 k-points) to 25 s (36 atoms, 32 k-points) on 16 vCPUs (AMD EPYC), summing to 16 min.", "r²SCAN single point, 12 runs (36 atoms): from 21 s to 27 s (both of those: 12 k-points) on 4 vCPUs (AMD EPYC), summing to 5.0 min.", "r²SCAN DFPT permittivity and Born charges with their ground state (12 atoms, 75 k-points, further k-points of its own for the field's response): 9 s on 16 vCPUs (AMD EPYC).", "phono3py and FourPhonon, phonon Boltzmann transport with three-phonon scattering and randomly sampled four-phonon processes, after a fit of force constants to given forces (12 atoms, 810 three-phonon q-points): 3.4 min on 16 vCPUs (Intel Xeon).", "Together these used 5.6 vCPU-hours."]}}